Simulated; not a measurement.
{"formula": "La2Zn15In2", "space_group": "R-3m", "property": "plasma frequency and Fermi velocity", "method": {"name": "r²SCAN", "program": "The DFT code and BoltzTraP2 26.3.1", "known_error": "In our tests on 28 metals, its plasma frequencies missed the measured ones by 13% in the median and were mostly too high, most of all in the magnets Fe and FeSn, at 1.7 and 2.6 times the measured."}, "notes": ["BoltzTraP2 interpolated the bands from 3984 irreducible k-points. The sums over the Fermi surface are at 300 K, without spin–orbit coupling. The plasma frequency is Drude's, unscreened. All electrons are taken to have one mean free path λ, which isn't calculated. Correlations that make electrons heavier are left out."], "values": {"plasma_frequency_eV": 4.11, "rms_fermi_velocity_1e5_m_per_s": 7.35, "resistivity_times_mean_free_path_1e-16_ohm_m2": 22.4, "lowest_plasma_frequency_eV": 3.87, "highest_plasma_frequency_eV": 4.57, "resistivity_times_mean_free_path_along_best_axis_1e-16_ohm_m2": 19.2, "resistivity_times_mean_free_path_along_worst_axis_1e-16_ohm_m2": 24.5}, "structure": {"cell": {"a": 9.212, "c": 13.34}, "sites": [["La", "6c", 0, 0, 0.341], ["Zn", "9d", 0.5, 0, 0.5], ["Zn", "18f", 0.3022, 0, 0], ["Zn", "18h", 0.1602, 0.8398, 0.4895], ["In", "6c", 0, 0, 0.1039]], "relaxed_in": "r²SCAN", "starting_structure": "a calculated one from the Alexandria database"}, "ground_state": {"method": "r²SCAN", "program": "dft", "energy_above_hull_meV_per_atom": 46, "magnetic_order": "none"}, "notes_on_the_results": {"notes": ["The plasma frequency is 3.87 eV in the ab plane and 4.57 along c, with a root mean square of 4.11. On their own k-mesh, these sums have 0.21 states per eV and atom at the Fermi level.", "The resistivity times λ is 24.5 × 10⁻¹⁶ Ω m² in the ab plane and 19.2 along c, with a harmonic mean of 22.4."]}, "run_times": {"this_property": ["r²SCAN single point with band energies, 13 runs (19 atoms, 175 k-points): from 6 s (bands at 35 k-points) to 2.2 min (bands at 1,328 k-points) on 16 vCPUs, summing to 12 min.", "BoltzTraP2, band interpolation and Boltzmann transport, 5 runs (19 atoms, 6 bands): from 4 s (35 irreducible k-points) to 12 s (1,353 irreducible k-points) on 4 vCPUs (Intel Xeon), summing to 32 s.", "BoltzTraP2, band interpolation and Boltzmann transport (19 atoms, 6 bands, 3,984 irreducible k-points): 61 s on 32 vCPUs (AMD EPYC).", "Together these used 3.9 vCPU-hours."]}}